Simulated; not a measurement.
{"formula": "Ni3(BO3)2", "space_group": "Pnnm", "property": "relaxed structure and ground state", "method": {"name": "r²SCAN+U (U = 2.4 eV on Ni)", "program": "dft", "in_general": "The crystal is relaxed with density functional theory in a plane-wave PAW code, using r²SCAN+U, with spin. That is r²SCAN, a meta-GGA functional, with Dudarev's U of 1.4 eV on Ti, 1 eV on V, 1 eV on Cr, 1.7 eV on Mn, 2.5 eV on Fe, 2.3 eV on Co, 2.4 eV on Ni, 2.7 eV on Mo and 3 eV on W. DFT starts from a learned potential's guess (PET-MAD or PET-OMat) where that lies near the starting structure, and from the starting structure too where the guess goes far. A few collinear magnetic orders are tried wherever a moment survives, and the relaxation keeps the starting symmetry unless such an order, or an order of the orbitals, lowers it. All this is at 0 K, for perfectly ordered crystals, without zero-point energy, spin–orbit coupling or long-range dispersion forces. Each U acts on the metal's d orbitals, made orthogonal to its neighbours' orbitals. Shinagawa et al. fitted the values to oxides' enthalpies and cathodes' voltages (2026, arXiv:2611.35542), and we refitted V's and Fe's to measured enthalpies, since theirs act on other orbitals and are too strong on these. With a U the d electrons can settle in several states. So where a magnetic ion's electrons have a choice of orbitals, or a magnet has little or no gap, the DFT code searches for the lowest state within the cell. Where its orbitals have less symmetry than the crystal, the atoms are free to follow. Bonding puts some charge into orbitals that are formally empty, most often under 0.4 of an electron for each orbital and spin, but up to about 0.75 in those that point at the anions around trivalent or tetravalent Mn or Ni. So a d shell's printed occupations add up to more than its ion's count, by about 0.3 for a divalent ion in an oxide, 1 for a trivalent one, 2 for a tetravalent one, and 2 to 4.5 where it is formally empty.", "caveats": ["The reference energies of O₂, F₂, Cl₂ and each metal with a U, and most values of U, were fitted to measured formation enthalpies, which may have included this crystal's."]}, "structure": {"cell": {"a": 4.467, "b": 5.408, "c": 8.312}, "sites": [["Ni", "2a", 0, 0, 0], ["Ni", "4f", 0, 0.5, 0.1838], ["B", "4g", 0.4577, 0.254, 0], ["O", "4g", 0.2468, 0.6763, 0], ["O", "8h", 0.2007, 0.702, 0.3598]], "relaxed_in": "r²SCAN+U (U = 2.4 eV on Ni)", "starting_structure": "a measured one from the Crystallography Open Database", "before_relaxation": {"space_group": "Pnnm", "cell": {"a": 4.459, "b": 5.396, "c": 8.297}, "sites": [["Ni", "2a", 0, 0, 0], ["Ni", "4f", 0, 0.5, 0.1843], ["B", "4g", 0.4561, 0.2551, 0], ["O", "4g", 0.2489, 0.6757, 0], ["O", "8h", 0.2012, 0.7011, 0.3601]]}}, "values": {"volume_Å3_per_atom": 9.13, "density_g_per_cm3": 4.86, "formation_energy_eV_per_atom": -1.902, "band_gap_eV": 3.68, "least_direct_gap_eV": 3.76, "magnetic_order": "antiferromagnetic", "net_spin_moment_μB_per_formula_unit": 0.0, "largest_atomic_spin_moment_μB": 1.71}, "measured": ["Measured at an unlisted temperature: a = 4.459 Å, b = 5.396 Å and c = 8.297 Å (Zeitschrift für Kristallographie 166, 129, 1984; COD 9011451). The relaxed volume is 0.6% larger. In the measured cell, the relaxed fractional coordinates put every atom within 0.01 Å of its measured place."], "notes_on_the_results": {"notes": ["Relaxed Ni₃(BO₃)₂: space group Pnnm, 22 atoms in the primitive cell, 9.13 Å³ per atom, 4.86 g/cm³", "Neighbours: Ni1 has 6 O (2 at 2.07 and 4 at 2.08 Å) [NiO₆ octahedron, angles 68 to 112°]. Ni2 has 6 O (2 at 2.03, 2 at 2.11 and 2 at 2.13 Å) [NiO₆ octahedron, angles 82 to 105°]. B has 3 O (1 at 1.37 and 2 at 1.39 Å). O1 has 1 B at 1.37 Å and 3 Ni (1 at 2.07 and 2 at 2.11 Å). O2 has 1 B at 1.39 Å and 3 Ni (1 at 2.03, 1 at 2.08 and 1 at 2.13 Å). The shortest Ni–Ni distance is 3.05 Å.", "Formation energy: −1.902 eV per atom, from Ni's fitted energy, α-rhombohedral B (space group R-3m) and O₂'s fitted energy.", "Magnetism: antiferromagnetic, with no net moment. Spins are parallel out to 3.11 Å, and opposed in half of the Ni1–Ni2 pairs at 3.45 Å and in half of the Ni2–Ni2 pairs at 3.68 Å. The moments within atomic spheres, whose radii are about 0.4 of each atom's shortest bond and so grow with it, are Ni1 ±1.68; Ni2 ±1.71; O1 ±0.07; O2 ±0.09 and ±0.03 μB.", "This is the lowest state found from 25 collinear starts. On the structure relaxed from parallel spins, rougher runs with fewer k-points give the states these energies in meV per Ni, by the share of pairs that are opposed: this order (none of Ni2–Ni2 at 3.05 Å, half of Ni1–Ni2 at 3.45 Å and all of Ni2–Ni2 at 5.26 Å), −5.3; none of Ni2–Ni2 at 3.05 Å, half of Ni1–Ni2 at 3.45 Å and none of Ni2–Ni2 at 5.26 Å, −2.7; all of Ni2–Ni2 at 3.05 Å, half of Ni1–Ni2 at 3.45 Å, all of Ni2–Ni2 at 5.26 Å, none of Ni1–Ni1 at 5.41 Å and none at 5.44 Å, −2.3; parallel, 0. With the full k-points, and relaxed only where that promised a gain, this state lies 5.3 meV per Ni below parallel spins. Relaxing this order promised next to no gain, so its structure is the one to which the parallel start relaxed. The list leaves out further states, from −2.2 up.", "Occupations of the d shells' natural orbitals, out of 1 for each spin, with U = 2.4 eV on Ni: Ni1, majority 1.00 × 4, 0.99 and minority 1.00, 0.99 × 2, 0.16, 0.14; Ni2, majority 1.00 × 5 and minority 1.00 × 3, 0.14, 0.12.", "Band gap (r²SCAN+U): 3.68 eV, indirect. The least direct gap is 3.76 eV. That is in the zone of the magnetic cell, which is twice as large as the crystal's primitive cell and folds its bands."]}, "run_times": {"this_calculation": ["r²SCAN+U single point, 21 runs: from 13 s (22 atoms, 32 k-points, spin-polarised, light settings) to 74 s (44 atoms, 16 k-points, spin-polarised, light settings) on 4 vCPUs, summing to 12 min.", "r²SCAN+U single point, 8 runs (spin-polarised): from 8 s (44 atoms, 16 k-points, light settings) to 46 s (22 atoms, 240 k-points) on 16 vCPUs, summing to 3.2 min.", "r²SCAN+U single point, 2 runs (spin-polarised): 8 s (22 atoms, 240 k-points) and 17 s (44 atoms, 120 k-points) on one H100 GPU.", "r²SCAN+U relaxation (22 atoms, 48 k-points, spin-polarised, 6 steps): 58 s on 16 vCPUs (Intel Xeon).", "r²SCAN+U single point with band energies, 2 runs (44 atoms, 120 k-points, spin-polarised): 18 s (bands at 39 k-points) and 21 s (bands at 70 k-points) on one H100 GPU.", "r²SCAN+U single point with band energies (44 atoms, 120 k-points, bands at 40 k-points, spin-polarised): 89 s on 16 vCPUs (AMD EPYC).", "Together these used 2.3 vCPU-hours and 63 s of an H100."]}}